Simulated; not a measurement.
{"formula": "MnPd3Au2", "space_group": "Cmmm", "property": "Bader charges", "method": {"name": "r²SCAN, with Bader's analysis of the density", "program": "our DFT code", "known_error": "In our tests on over 100 crystals, our DFT code's and VASP's mean charges of an element differed by 0.01 e in the median, and by about 0.3 e at most, in perchlorates, where our DFT code's match a calculation with all the electrons."}, "notes": ["Sites are numbered by element in the order of the structure's list, and are given only where an element's atoms differ by 0.05 e or more.", "A Bader charge is not an oxidation state: in a salt it's usually smaller, and in an alloy it also counts how the atoms share the space.", "Our own script averages the atoms' charges, and gives any maximum of the density on a bond between two like atoms of a non-metal or metalloid to those atoms.", "Electrons between the atoms, as in an electride, count as an atom's unless the density has a maximum there.", "The values leave out spin–orbit coupling.", "The remaining notes are on the crystal's structure and ground state.", "r²SCAN can give a metal moments that are too large, or that the real one lacks, and can choose the wrong order."], "caution": "The crystal's structure or ground state is in some doubt; see the notes after the results.", "values": {"mean_charges_e": {"Mn": 0.94, "Pd": -0.19, "Au": -0.19}, "charges_of_unlike_sites_e": {"Pd1": -0.12, "Pd2": -0.23, "Au1": -0.4, "Au2": -0.12, "Au3": -0.11}, "mean_basin_volumes_Å3": {"Mn": 11.0, "Pd": 16.0, "Au": 17.7}}, "structure": {"cell": {"a": 4.094, "b": 12.265, "c": 7.521}, "sites": [["Mn", "4i", 0, 0.1631, 0], ["Pd", "4k", 0, 0, 0.2455], ["Pd", "8n", 0, 0.3298, 0.2346], ["Au", "2b", 0.5, 0, 0], ["Au", "2c", 0.5, 0, 0.5], ["Au", "4j", 0, 0.168, 0.5]], "relaxed_in": "r²SCAN", "starting_structure": "a calculated one from the Alexandria database"}, "ground_state": {"method": "r²SCAN", "program": "our DFT code", "energy_above_hull_meV_per_atom": 18, "magnetic_order": "antiferromagnetic"}, "notes_on_the_results": {"notes": ["The remaining notes are on the crystal's structure and ground state.", "The crystal lies 18 meV per atom above another structure of this formula, one built by analogy with a form of TiPd₃Au₂, in space group Cmmm too but with its atoms arranged differently."]}, "run_times": {"this_property": ["Our DFT code, r²SCAN single point with Bader charges (24 atoms, 288 k-points, spin-polarised): 4.0 min on 16 vCPUs (Intel Xeon)."]}}